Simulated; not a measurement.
{"formula": "Nb2CrSi6", "space_group": "C222", "property": "magnetic ground state among collinear orders", "method": {"name": "r²SCAN", "program": "dft", "known_error": "On metals of V to Ni other than oxides and halides in our tests, it told rightly whether a magnet has a net moment or is an antiferromagnet in 82 of 96, made strong magnets' net moments 14% too large on average, and gave moments to 13 of 22 that have no magnetic order. Its competing phases and elements may have used any of our builds. Put on one zero, their energies agreed within 0.13 meV per atom in nine of ten, but about one magnetic run in fifty ended in another state."}, "notes": ["The moments are spins alone, and a site's is that within a sphere whose radius is about 0.4 of its atom's shortest bond.", "r²SCAN puts the magnetic metals Cr, Fe and Co too low in energy beside many of their compounds, so one that has been made can seem unstable, most of all where that element is among its competing phases.", "Plain r²SCAN's moments in the antiferromagnetic metals that we tested were about right where the measured ones are large, but 1 to 2 μB too high where those are about 2 μB or less. Plain r²SCAN also gives moments, small or large, to many metals that have no magnetic order."], "caution": "Some of these results are doubtful; see the notes after them.", "values": {"magnetic_order": "antiferromagnetic", "kind_of_order_is_decided_in_this_method": true, "net_moment_μB_per_formula_unit": 0.0, "site_moments_μB": {"Cr": [1.48, -1.48]}, "list_of_orders": [{"order": "the ground state's order (spins opposed in none of the Cr–Cr pairs at 4.65 Å, all at 4.71 Å and all at 6.53 Å)", "energy_meV_per_magnetic_atom": -19.4}, {"order": "parallel spins", "energy_meV_per_magnetic_atom": 0}, {"order": "spins opposed in all of the Cr–Cr pairs at 4.65 Å, half at 4.71 Å and none at 6.53 Å", "energy_meV_per_magnetic_atom": 1.9}, {"order": "spins opposed in all of the Cr–Cr pairs at 4.65 Å, half at 4.71 Å and all at 6.53 Å", "energy_meV_per_magnetic_atom": 4.7}]}, "structure": {"cell": {"a": 4.646, "b": 8.229, "c": 6.49}, "sites": [["Nb", "4k", 0.25, 0.25, 0.668], ["Cr", "2a", 0, 0, 0], ["Si", "4g", 0, 0.344, 0], ["Si", "8l", 0.2453, 0.4222, 0.3276]], "relaxed_in": "r²SCAN", "starting_structure": "a calculated one from the Alexandria database"}, "ground_state": {"method": "r²SCAN", "program": "dft", "energy_above_hull_meV_per_atom": 65}, "notes_on_the_results": {"notes": ["By their coarse meshes of k-points, the list's energies can be several meV off.", "Spins are parallel out to 4.65 Å, and opposed in all of the Cr–Cr pairs at 4.72 Å and in all at 6.49 Å.", "This is the lowest state found from 11 collinear starts. The list's distances and energies, per Cr, are from rougher runs with fewer k-points, on the structure relaxed from parallel spins. With the two compared states relaxed and with the full k-points, this state lies 29 meV per Cr below parallel spins. The list leaves out further states, from +17.8 up."]}}